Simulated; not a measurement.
{"formula": "Ba4Sb2O", "space_group": "I4/mmm", "property": "surface energy and band edges", "of": {"face": "(1 0 3)", "termination": "half a plane of Ba, with Sb at 1.61 Å beneath it as cut"}, "method": {"name": "r²SCAN+rVV10 on a slab, with HSE06 for the band edges that are marked so", "program": "dft", "known_error": "In our tests on ten faces, ionisation energies were on average 0.4 eV off in HSE06 and 0.8 in r²SCAN, and up to 1.1 and 1.7 too low (MgO), and seven faces' affinities 0.3 and 0.4 eV off on average, and up to 0.9 and 1.2; the surface energy is untested."}, "notes": ["The cut leaves half of one plane on each side, and a face that ends in a whole plane can have very different values.", "The cut breaks 12.7 Ba–Sb (3.63 to 3.76 Å) and 4.7 Ba–O (2.62 to 3.11 Å) bonds per nm², for the two new faces together.", "The slab is bare and stoichiometric. A learned potential (PET-OMat) chose its cut and starting positions, from which r²SCAN+rVV10 relaxed it, with its middle held. A reconstruction may have been missed.", "The remaining notes are on the crystal's structure and ground state.", "Without spin–orbit coupling, a narrow gap in r²SCAN+rVV10 of a compound of Sb, Te, Hg or Tl can be too wide as well as too narrow.", "With spin–orbit coupling a gap in r²SCAN+rVV10 is usually too narrow, so it needn't be nearer the real one than the gap without."], "caution": "Some of these results are doubtful; see the notes after them.", "structure": {"cell": {"a": 5.247, "c": 18.236}, "sites": [["Ba", "4c", 0, 0.5, 0], ["Ba", "4e", 0, 0, 0.1704], ["Sb", "4e", 0, 0, 0.3623], ["O", "2a", 0, 0, 0]], "relaxed_in": "r²SCAN+rVV10", "starting_structure": "a calculated one from the Materials Project", "slab": {"atoms": 84, "thickness_A": 23.8, "surface_cell": {"a": 10.49, "b": 12.33, "gamma": 102.3}}}, "values": {"surface_energy_J_per_m2": 0.64, "ionisation_energy_eV": 2.0, "electron_affinity_eV": 1.09, "ionisation_energy_hse06_eV": 2.05, "electron_affinity_hse06_eV": 0.89, "gap_at_face_eV": 0.91, "tensile_surface_stress_averaged_over_directions_N_per_m": 0.1, "outer_atoms_move_out_from_slab_middle_A": {"Ba": {"least": -0.57, "greatest": -0.19}}}, "ground_state": {"method": "r²SCAN+rVV10", "program": "dft", "energy_above_hull_meV_per_atom": 0, "magnetic_order": "none"}, "notes_on_the_results": {"notes": ["The values leave out spin–orbit coupling, which takes the crystal's gap from 0.91 to 0.72 eV, and can move both band edges.", "Another cut of this face, which the learned potential puts about as low or lower, wasn't calculated to the end or failed a check."]}, "run_times": {"this_property": ["The learned potential PET-OMat, first guess at the structure, which DFT may not use (7 atoms): 9 s on 4 vCPUs (AMD EPYC).", "The learned potential PET-OMat, screening and relaxations of candidate slabs, 3 runs (at most 128 atoms): from 47 s (1 face) to 3.1 min (14 faces) on 16 vCPUs (Intel Xeon), summing to 4.8 min.", "r²SCAN+rVV10 relaxation in a fixed cell, 10 runs (cell with vacuum): from 13 s (14 atoms, 25 k-points, 5 steps) to 2.8 min (84 atoms, 6 k-points, 6 steps) on 16 vCPUs (AMD EPYC), summing to 13 min.", "r²SCAN+rVV10 single point, 6 runs: from 16 s (14 atoms, 16 k-points, cell with vacuum) to 43 s (21 atoms, 8 k-points, cell with vacuum) on 4 vCPUs (AMD EPYC), summing to 2.7 min.", "r²SCAN+rVV10 single point, 13 runs: from 9 s (14 atoms, 81 k-points) to 2.0 min (84 atoms, 9 k-points, cell with vacuum) on 16 vCPUs (AMD EPYC), summing to 11 min.", "r²SCAN+rVV10 single point with band energies, 5 runs (cell with vacuum): from 27 s (21 atoms, 36 k-points, bands at 17 k-points) to 3.2 min (84 atoms, 9 k-points, bands at 14 k-points) on 16 vCPUs (AMD EPYC), summing to 9.0 min.", "r²SCAN+rVV10 single point with band energies, 2 runs (7 atoms, bands at 1 k-point): 10 s (75 k-points) and 10 s (72 k-points) on 4 vCPUs (AMD EPYC).", "HSE06 single point with band energies (7 atoms, 75 k-points, bands at 3 k-points): 22 s on 16 vCPUs (AMD EPYC).", "HSE06 single point, 2 runs (cell with vacuum): 2.4 min (14 atoms, 16 k-points) and 8.9 min (21 atoms, 8 k-points) on 16 vCPUs (AMD EPYC).", "HSE06 single point, 2 runs (4 k-points, cell with vacuum): 24 min (42 atoms) and 3.7 h (56 atoms) on 32 vCPUs (AMD EPYC).", "Together these used 144 vCPU-hours.", "These runs were for 5 cuts of its faces together."]}}